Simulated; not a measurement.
{"formula": "AsSAt", "space_group": "P2_1/c", "property": "relaxed structure and formation energy", "method": {"name": "r²SCAN+rVV10", "program": "our DFT code", "known_error": "On crystals of molecules or chains in our tests, it missed measured formation enthalpies by 0.07 eV per atom and volumes by 3% on average."}, "notes": ["A learned potential took the relaxation's first steps, and DFT finished it. No distortion of lower symmetry was looked for, except any that an order of spins or orbitals brings, so the crystal may be unstable against one.", "The values with spin–orbit coupling rest on a further run, with no atom moved. All the others leave it out. In our tests on six compounds, our DFT code and VASP differed by 0.01 eV per atom on average in the coupling's effect on the formation energy.", "The hull is built from a list of measured and predicted phases of these elements, in the same method. Most of those were relaxed by a learned potential and then loosely by DFT, which in a few left the potential's cell as it was.", "Nearly all the compounds of At from which the hull is built are copies of like elements' compounds, so a missing competing phase is likelier than usual.", "Spin–orbit coupling, left out unless a result names it, is strong in At. In our r²SCAN tests it raised four astatides' formation energies by 0.2 eV per At atom, lowered KAtF₄'s by as much, and narrowed the astatides' gaps by up to 0.9 eV.", "Astatine has no stable isotope, so this crystal is radioactive.", "The gap in r²SCAN+rVV10 is typically 20 to 30% too narrow, by our tests.", "With spin–orbit coupling a gap in r²SCAN+rVV10 is usually too narrow, so it needn't be nearer the real one than the gap without."], "values": {"formation_energy_eV_per_atom": -0.139, "energy_above_hull_meV_per_atom": 0, "band_gap_eV": 1.67, "gap_is_direct": false, "least_direct_gap_eV": 1.84, "density_g_per_cm3": 5.79, "volume_Å3_per_atom": 30.28, "magnetic_order": "none", "formation_energy_with_spin_orbit_eV_per_atom": -0.123, "band_gap_with_spin_orbit_eV": 1.34, "least_direct_gap_with_spin_orbit_eV": 1.41, "dimensions_of_bonding": 1, "is_polar": false, "nearest_neighbours_Å": {"As–S": 2.27, "As–At": 2.76}, "neighbours": {"As": "2 S at 2.27 and 2.29 Å (98° apart) and 1 At at 2.76 Å", "S": "2 As at 2.27 and 2.29 Å (101° apart)", "At": "1 As at 2.76 Å"}, "lowest_mixture_of_other_formulas": [{"formula": "As2S3", "space_group": "P2_1/c", "share_of_atoms": 0.556, "formation_energy_eV_per_atom": -0.172, "structure_is_from": "the Materials Project"}, {"formula": "AsAt3", "space_group": "R-3", "share_of_atoms": 0.444, "formation_energy_eV_per_atom": -0.074, "structure_is_by_analogy": true}], "energy_above_that_mixture_meV_per_atom": -11}, "structure": {"cell": {"a": 8.776, "b": 4.282, "c": 13.582, "beta": 134.6}, "sites": [["As", "4e", -0.0035, 0.1535, 0.3514], ["S", "4e", 0.2056, 0.031, 0.3148], ["At", "4e", 0.3194, 0.4925, 0.5864]], "relaxed_in": "r²SCAN+rVV10", "before_relaxation": {"source": "a guess, made by putting other elements into another crystal's structure, with its cell estimated from like compounds, by learned potentials and a fit to DFT's volumes", "space_group": "P2_1/c", "cell": {"a": 9.539, "b": 4.306, "c": 13.689, "beta": 133.03}, "sites": [["As", "4e", 0.0046, 0.2064, 0.3513], ["S", "4e", 0.1816, 0.083, 0.3037], ["At", "4e", 0.2942, 0.5307, 0.576]]}}, "notes_on_the_results": {"notes": ["The strongest bonds, judged by their lengths, form chains, and the shortest contact between those is As–At at 3.74 Å.", "The formation energy is relative to grey As, orthorhombic S₈ and solid At₂ (a calculated form, as the solid has never been made).", "Another structure of this formula, one built by analogy with a form of SbSI, in space group Pna2_1, lies 2 meV per atom above the crystal, which counts as a tie, and has nearly the same volume.", "No moments survive from a start with parallel spins.", "The band gap is indirect, from Γ to the zone-boundary point k = (0.5, 0, −1). The least direct gap lies at a point near k = (0.3, 0.03, −0.38). Here k is in the reciprocal axes of the conventional cell."]}, "run_times": {"relaxation_and_ground_state": ["The learned potential PET-MAD, first guess at the structure, which DFT may not use (12 atoms): 17 s on 4 vCPUs (AMD EPYC).", "Our DFT code, r²SCAN+rVV10 single point, 2 runs (12 atoms): 22 s (16 k-points) and 2.1 min (24 k-points, spin-polarised) on 4 vCPUs (Intel Xeon).", "Our DFT code, r²SCAN+rVV10 relaxation, unconverged (12 atoms, 24 k-points, 30 steps): 4.6 min on 16 vCPUs (Intel Xeon).", "Our DFT code, r²SCAN+rVV10 relaxation, 2 runs (12 atoms): 93 s (36 k-points, 12 steps) and 96 s (108 k-points, 9 steps) on 16 vCPUs (Intel Xeon).", "Our DFT code, r²SCAN+rVV10 single point with band energies, 2 runs (12 atoms, 36 k-points): 23 s (bands at 57 k-points) and 24 s (bands at 85 k-points) on 16 vCPUs (Intel Xeon).", "Our DFT code, r²SCAN+rVV10+SOC single point with band energies, 2 runs (12 atoms, 16 k-points): 1.7 min (bands at 15 k-points) and 32 min (with a search for the band edges over many further k-points) on 16 vCPUs (Intel Xeon).", "Together these used 12 vCPU-hours."]}}